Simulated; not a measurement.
{"formula": "CrNi5Rh2", "space_group": "Pbam", "property": "electric field gradients and quadrupole couplings", "method": {"name": "r²SCAN", "program": "our DFT code", "known_error": "In our tests on 74 crystals, none a known magnet or with a U, 83 quadrupole couplings lay typically 10% from the measured ones, but small ones can be far off, and in four salts with nearly degenerate d orbitals Fe's Mössbauer splittings were mostly 1.6 to 3 times too large."}, "notes": ["The gradients are for atoms at rest. Vzz is the tensor's principal value of largest size. A coupling is the size of eQVzz/h, for the isotope's tabulated quadrupole moment Q (Stone, IAEA, INDC(NDS)-0833, 2021). A site's number counts its element's sites in the structure's order.", "The gradients are those of the magnetic state, whose order, uneven filling of the orbitals or slight distortion can give a site a gradient or an asymmetry that the structure's symmetry forbids. Where it makes a site's atoms differ, the largest is given. An NQR line leaves out the hyperfine field of that order, which would split it.", "The remaining notes are on the crystal's structure and ground state.", "r²SCAN puts the magnetic metals Cr, Fe and Co too low in energy beside many of their compounds, so one that has been made can seem unstable, most of all where that element is among its competing phases.", "r²SCAN can give a metal moments that are too large, or that the real one lacks, and can choose the wrong order."], "caution": "Some of these results are doubtful; see the notes after them.", "structure": {"cell": {"a": 5.128, "b": 10.25, "c": 3.573}, "sites": [["Cr", "2a", 0, 0, 0], ["Ni", "2c", 0, 0.5, 0], ["Ni", "4g", 0.0054, 0.2495, 0], ["Ni", "4h", 0.2419, 0.6281, 0.5], ["Rh", "4h", 0.2462, 0.8764, 0.5]], "relaxed_in": "r²SCAN", "starting_structure": "a calculated one from the Alexandria database"}, "values": {"sites": {"Cr": {"Vzz_1e21_V_per_m2": 2.12, "asymmetry": 0.03, "Vzz_axis": "at 89° to its shortest bond (to Rh)", "isotope": "53Cr", "quadrupole_coupling_size_MHz": 7.67, "highest_NQR_line_MHz": 3.84}, "Ni1": {"Vzz_1e21_V_per_m2": 2.8, "asymmetry": 0.35, "isotope": "61Ni", "quadrupole_coupling_size_MHz": 11.0, "highest_NQR_line_MHz": 5.59}, "Ni2": {"Vzz_1e21_V_per_m2": 2.19, "asymmetry": 0.14, "isotope": "61Ni", "quadrupole_coupling_size_MHz": 8.59, "highest_NQR_line_MHz": 4.31}, "Ni3": {"Vzz_1e21_V_per_m2": 2.34, "asymmetry": 0.17, "isotope": "61Ni", "quadrupole_coupling_size_MHz": 9.19, "highest_NQR_line_MHz": 4.62}, "Rh": {"Vzz_1e21_V_per_m2": -3.21, "asymmetry": 0.06}}}, "ground_state": {"method": "r²SCAN", "program": "our DFT code", "energy_above_hull_meV_per_atom": 57, "magnetic_order": "ferrimagnetic"}, "notes_on_the_results": {"notes": ["Among the atoms of Cr, Vzz lies along 2 different directions.", "By Löwdin's projections, Cr's d orbitals hold 5.01 electrons, and dxy + dx²−y² − (dxz + dyz)/2 − dz² is +0.03, with z along the axis of Vzz. These counts move charge from anions to cations, so they compare only between sites with like neighbours, and to about 0.03 electron. A positive imbalance makes Vzz more positive, but uneven p orbitals, which aren't counted, often outweigh it.", "The gradient at Ni1, Ni2 and Ni3 is less sure than the known error says. In our repeats of gradients over 0.3 × 10²¹ V/m² that passed our other checks, our DFT code's and VASP's sizes differed by over a quarter at 17 of 48 sites of Ni and 12 of 44 of Ir, against 4% of all others.", "At Ni1, Ni2, Ni3 and Rh, a coarser mesh of k-points may change the gradient by up to a quarter, or by 0.04 × 10²¹ V/m² where it is small."]}, "run_times": {"this_property": ["Our DFT code, r²SCAN single point with electric field gradients, 2 runs (16 atoms, spin-polarised): 2.1 min (448 k-points) and 6.3 min (1,000 k-points) on 16 vCPUs (Intel Xeon).", "Our DFT code, r²SCAN single point (16 atoms, 448 k-points, spin-polarised): 3.0 min on 16 vCPUs (Intel Xeon).", "Together these used 3.0 vCPU-hours."]}}